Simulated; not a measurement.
{"formula": "FePt2Cu", "space_group": "P4/mmm", "property": "phonon-limited electrical resistivity", "method": {"name": "Harmonic phonons and their coupling to each spin's electrons by linear response in PBEsol, without spin–orbit coupling, and then the Boltzmann equation with the spins held in the ground state's order, whose result our own script scales to the converged plasma energies", "program": "dft", "known_error": "It leaves out magnons and disorder of the spins, and in our tests it gave 0.24 to 0.79 times the measured resistivities of seven magnets that are ordered at 300 K, and Fe's current a polarisation of 21%, against 77% measured in a film (arXiv:2412.20531)."}, "notes": ["Its metals are perfectly ordered here, and a real alloy of them may not be. The resistivity is the ordered model's. Scattering by disorder is left out, and can far outweigh the phonons', so the disordered alloy's may be many times higher.", "The mesh of phonons stands for a supercell 13 Å wide.", "The resistivity that is given without an axis is the inverse of the conductivity's mean over directions, any mean free path is a mean too, and each plasma energy a root mean square.", "Magnons and disorder of the spins are left out. They add to the resistivity and mix the two spins' currents, the more so the nearer the ordering temperature is, which isn't calculated here. Spin–orbit coupling, which mixes the spins, is left out too, and may matter with Pt.", "A magnet's phonons are interpolated plainly, with no correction from the mesh for the Fermi surface, which can put λ a fifth or more off.", "These numbers are for spins that are held in order, which can itself make directions differ. If the real crystal orders only below 300 K, or not at all, then at 300 K its current isn't polarised, and any disordered moments may scatter more than the phonons do.", "It's in PBEsol since we don't run r²SCAN's linear response on magnets.", "The remaining notes are on the crystal's structure and ground state.", "r²SCAN puts the magnetic metals Cr, Fe and Co too low in energy beside many of their compounds, so one that has been made can seem unstable, most of all where that element is among its competing phases.", "r²SCAN can give a metal moments that are too large, or that the real one lacks, and can choose the wrong order."], "caution": "Some of these results are doubtful; see the notes after them.", "values": {"resistivity_300K_microohm_cm": 20, "resistivity_by_axis_300K_microohm_cm": {"a": 23, "c": 16}, "current_weighted_mean_free_path_300K_nm": 14, "size_of_the_currents_spin_polarisation_percent": 0, "carriers_by_spin": {"each": {"plasma_energy_eV": 1.9, "states_at_fermi_level_per_eV_per_atom": 0.22, "electron_phonon_coupling_lambda": 0.11, "transport_electron_phonon_coupling": 0.14}}}, "structure": {"cell": {"a": 3.936, "c": 3.533}, "sites": [["Fe", "1a", 0, 0, 0], ["Pt", "2e", 0, 0.5, 0.5], ["Cu", "1c", 0.5, 0.5, 0]], "relaxed_in": "r²SCAN", "starting_structure": "a calculated one from the Materials Project"}, "ground_state": {"method": "r²SCAN", "program": "dft", "energy_above_hull_meV_per_atom": 21, "magnetic_order": "antiferromagnetic"}, "notes_on_the_results": {"notes": ["The values aren't for the structure given, but for the one to which it relaxes again in PBEsol, where its volume is 2.3% smaller and its cell's proportions change by 2%. The moments within its atoms' spheres are 10% below the ground state's.", "The two spins conduct alike along every direction, so the current isn't polarised.", "Any mean free path isn't scaled to the converged plasma energies, and its convergence wasn't checked. With an eighth of the points on the mesh for the Fermi surface, the resistivity differs by up to 11%. For any spin that carries much of the current, the full mesh's density of states is within 3% of the converged one. The phonons' own mesh wasn't refined.", "The remaining notes are on the crystal's structure and ground state.", "The crystal lies 21 meV per atom above another structure of this formula, one from OQMD in space group I4/mmm."]}, "run_times": {"this_property": ["PBEsol single point, 2 runs (8 atoms, spin-polarised): 5 s (80 k-points) and 11 s (800 k-points) on 4 vCPUs (AMD EPYC).", "PBEsol relaxation (8 atoms, 350 k-points, spin-polarised, 5 steps): 12 s on 4 vCPUs (AMD EPYC).", "PBEsol DFPT electron–phonon coupling with its ground state and Boltzmann resistivity (8 atoms, 432 k-points, 16-point q-mesh, 5,488-point fine k- and q-mesh, spin-polarised): 39 min on 60 vCPUs (Intel Xeon).", "Together these used 39 vCPU-hours."]}}